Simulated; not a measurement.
{"formula": "MgZnO2", "space_group": "R-3m", "property": "elastic stiffness", "method": {"name": "r²SCAN, from the stresses under strains of about 1% with the atoms relaxed, at 0 K", "program": "dft", "known_error": "In our tests of r²SCAN on semiconductors and insulators without moments, the bulk modulus was typically 6% from the measured one (167 crystals), and the shear modulus 4%, mostly too high (57)."}, "notes": ["The constants are the independent ones, in Voigt's notation, with x along a and y in the plane of a and b.", "The first three moduli are a polycrystal's, as Hill's means of Reuss's and Voigt's bounds, and they give the sound speeds and the Debye temperature. The hydrostatic bulk modulus is a single crystal's, in the limit of zero pressure. The minimum conductivity is Cahill's estimate of what vibrations alone would carry in the same solid fully disordered, at high temperature, and isn't the crystal's.", "An elastically stable crystal can still have unstable vibrations.", "The remaining notes are on the crystal's structure and ground state.", "The gap in r²SCAN is typically 20 to 30% too narrow, by our tests."], "values": {"bulk_modulus_GPa": 179, "shear_modulus_GPa": 92.3, "young_modulus_GPa": 236, "poisson_ratio": 0.28, "elastically_stable": true, "elastic_constants_GPa": {"C11": 329, "C12": 112, "C13": 97.4, "C33": 341, "C44": 75.6, "C14": -27.7}, "density_g_per_cm3": 5.31, "hydrostatic_bulk_modulus_GPa": 179, "bulk_modulus_bounds_GPa": [179, 179], "shear_modulus_bounds_GPa": [86.6, 98.1], "universal_anisotropy_index": 0.66, "bulk_over_shear_modulus": 1.94, "young_moduli_along_x_y_z_GPa": [260, 260, 298], "linear_compressibilities_along_x_y_z_per_TPa": [1.86, 1.86, 1.87], "longitudinal_sound_speed_km_per_s": 7.54, "transverse_sound_speed_km_per_s": 4.17, "mean_sound_speed_km_per_s": 4.64, "debye_temperature_K": 653, "minimum_lattice_thermal_conductivity_W_per_m_K": 2.0}, "structure": {"cell": {"a": 3.001, "c": 14.626}, "sites": [["Mg", "3a", 0, 0, 0], ["Zn", "3b", 0, 0, 0.5], ["O", "6c", 0, 0, 0.2523]], "relaxed_in": "r²SCAN", "starting_structure": "a calculated one from the Alexandria database"}, "ground_state": {"method": "r²SCAN", "program": "dft", "energy_above_hull_meV_per_atom": 50, "magnetic_order": "none"}, "run_times": {"this_property": ["r²SCAN relaxation in a fixed cell for the elastic constants, 4 runs (4 atoms, 500 k-points): from 7 s (3 steps) to 12 s (4 steps) on 4 vCPUs (AMD EPYC), summing to 39 s."]}}